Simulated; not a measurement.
{"subject": "A step of wet etching: the Ta–O bond of TaO(OH)₂–OTaO(OH)₂, attacked in water by water, with 2 further water molecules", "context": "The cluster is a free molecule that stands for one site of Ta₂O₅, with no lattice to hold it. A metal starts with at most four neighbours here, fewer than it has in many solids, and so may react far more easily than its film. Its levels include its uptake of water, which is taken to be fast, so they aren't like for like with a nonmetal's. It can take up only the case's own few waters, which it shares with any second metal, so it may still have too few. The etchant is met in rinses and every aqueous bath. Clusters and etchants are crossed systematically, so this needn't be a workable etch, and one step's rate isn't a film's etch rate.", "cluster_smiles": "[O]=[Ta]([OH])([OH])[O:2][Ta:1](=[O])([OH])[OH]", "etchant_smiles": "[OH2:3]", "numbered_atoms": "1 is the centre, 2 leaves it, and 3 or an atom like it attacks. Protons on N, O, S and halogens are free to move, so the names are of the starting forms.", "total_charge": 0, "method": {"search": "A learned potential (OrbMol-v2), with a correction for the solvent that we fitted to DFT, searched at random for the complexes, intermediates and saddles, with protons passing directly or by way of the other molecules. It kept only paths on which the named etchant breaks the named bond, though a water may bind the centre too, and which leave the cluster's other bonds whole. So an attack by another of the molecules, on another bond or on a capping group may be faster. It also left out structures with a further bridge to a metal, which can be much lower. Most of that search ran on a quicker network that we taught to copy the potential, which then refined the lowest. A second search tried more of the waters on each metal, and other ways of sharing them and their protons, at the minima and saddles of the likelier paths, and a third did so again at those that then seemed to decide the barrier. DFT converged those that seemed clearly lower, and ωB97M-V chose among them. B3LYP-D4 binds each of a metal's ligands about 10 kJ/mol more weakly than ωB97M-V. That, and its liking for H₃O⁺, were then allowed for in choosing those forms, the paths and the side wells. All structures are closed shells, so no path by way of radicals, or of the solid's own electrons and holes, was searched.", "structures_and_vibrations": "B3LYP-D4 in PySCF, in a C-PCM continuum of water with SMD's radii (but at least 2 Å for metals), then converged the lowest candidates, followed each saddle downhill to both its ends by relaxations in short steps, and gave the vibrations, by differences of its forces. Its basis is def2-SVP on H to F, and def2-TZVP on heavier atoms without the main groups' f functions, with diffuse functions on N, chalcogens and halogens. Every structure, vibration and energy here is from DFT or beyond. ", "energies": "Final energies are single points by PySCF, in the def2-TZVPD basis with density fitting, in SMD's continuum of water at 25 °C, with SMD18's radii for Br and I and at least 2 Å for each metal. Elements past Kr have def2's scalar-relativistic core potentials, and there is no other relativity, no spin–orbit coupling and no counterpoise correction. The second continuum is C-PCM, with 1.2 times the van der Waals radii (1.32 Å for H, and at least 2.4 Å for metals) and no surface tensions. The values in a vacuum are on the same structures. There most ions with two or more negative charges don't bind their last electrons, which only the basis holds in. CCSD(T) is a composite estimate of its basis limit in a vacuum, with ωB97M-V's solvation energy added: Hartree–Fock in quadruple zeta, MP2's correlation extrapolated from triple and quadruple zeta (both by PySCF), and Psi4's DLPNO-CCSD(T) less its local MP2 in triple zeta, with its normal cut-offs, but for a tight one on pairs and looser ones on triples. The bases are jun-cc-pV(n+d)Z for H, B to F and Al to Cl, cc-pwCVnZ for the d block, and aug-cc-pwCVnZ less its highest diffuse shell for the heavier p block, with core potentials from Cu on. The d block's outer cores and the heavier p block's d shells are correlated, and other cores are frozen. On 14 small reactions of ours, the local approximation was 0.014 eV (0.6% of their mean size) from canonical CCSD(T) on average, and at most 0.04 eV (3%), and bound every complex a little too weakly.", "charges_and_bond_orders": "Charges, Wiberg's bond orders (both in intrinsic atomic orbitals) and frontier levels are ωB97M-V's in SMD. Atoms are numbered by their lines in that point's own structure, and angles are in degrees.", "free_energies": "A free energy adds to each method's energy the zero-point and thermal terms of a rigid rotor and harmonic oscillator, with Grimme's free-rotor entropy for soft modes, at 1 mol/L. Each state is the lowest arrangement that was found for it, with no symmetry number or entropy of conformers, so values are for one bond. Changes of conformer and of hydrogen bonds, the moves of protons away from an intermediate's centre or within the reactants' and products' complexes, and a metal's uptake of water are all taken to be fast.", "barriers_and_rates": "The barrier is the largest rise in free energy along the path, from the separate reactants, their complex, or any intermediate that is reached before that rise's top. B3LYP-D4, with estimated thermal terms, judges which minima off the path are so reached. But where such a minimum seemed deep enough to raise the barrier, and its way in lay within about 30 kJ/mol of that top, ωB97M-V at 25 °C settles it for all methods. Every method's barrier is along the path that is lowest by ωB97M-V, which needn't be its own lowest. Rates are Eyring's, with no tunnelling or recrossing. The continuum is that of pure water at 25 °C at every temperature, which is a rough stand-in for a hot or concentrated bath, and its own entropy is counted in the energy. Bringing molecules together costs a gas's entropy here, so a barrier from the separate reactants probably grows too fast with temperature, by roughly 15 kJ/mol in 100 K, and these rates give no reliable activation energy."}, "known_errors": "These calculations missed their check against measurements, in every method. On 31 measured rates of molecules in water, ωB97M-V's barriers are 13 kJ/mol (17%) off on average, which is over a hundredfold in rate. It orders 49 of 53 clearly different pairs of molecules' rates rightly, but its differences are about as far off as the measured ones are large. Against 19 etch rates of Si, Ge and their compounds, each taken as one site's barrier, it's 27 kJ/mol (30%) off, and orders only 16 of 21 clear pairs rightly, so it doesn't predict selectivities. Its 22 activation energies are 30 kJ/mol (51%) too low on average. No molecule tested an oxidation, fluoride's attack on Si, or any bond of Si or Ge but Si–O, and nothing tested HfO₂, ZrO₂, a low-k film or any III–V compound but AlN. For metals, ωB97M-V's barriers are 15 kJ/mol (29%) too low on average for eight exchanges on dissolved Al and Ga. Against nine etch rates of metals' oxides they are 44 (54%) too low, and order only 8 of 14 clear pairs rightly. In our own tests, three new searches in place of the one, with an earlier and less thorough way of following them up, moved 102 barriers by 4 kJ/mol (6%) on average, 13 of them by over 10, and by at most 26. Converging and vibrating the structures again in a triple-zeta basis on every atom moved 21 smaller cases' barriers by 1.2 kJ/mol (1.4%) on average, and by at most 4. The forces leave out the grid's response. Adding it, on a finer grid, moved 34 structures' free energies by 0.3 kJ/mol on average (0.4% of a typical barrier), and by at most 3.", "separate_reactants": {"about": "The zero of every level is the cluster alone at 1 mol/L, and the etchant together with its waters at 18.4 mol/L, which is pure water's 55.3 shared among such clusters, each in the continuum. Its metal has taken up no more water there, so the other levels include any that it then binds.", "cluster": {"centre": "Ta6", "centre's_charge": 2.02, "centre's_neighbours": [{"atoms": "Ta6–O5", "group": "O(Ta), which leaves", "length_ang": 1.925, "bond_order": 0.86, "charge": -0.82, "hydrogen_bonds_accepted": 0}, {"atoms": "Ta6–O7", "group": "O", "length_ang": 1.758, "bond_order": 1.72, "charge": -0.82, "hydrogen_bonds_accepted": 0, "angle_from_the_leaving_atom": 108}, {"atoms": "Ta6–O8", "group": "OH", "length_ang": 1.923, "bond_order": 0.92, "charge": -0.82, "hydrogen_bonds_accepted": 0, "angle_from_the_leaving_atom": 110}, {"atoms": "Ta6–O9", "group": "OH", "length_ang": 1.923, "bond_order": 0.91, "charge": -0.82, "hydrogen_bonds_accepted": 0, "angle_from_the_leaving_atom": 110}], "highest_filled_eV": -11.182, "lowest_empty_eV": 0.544}, "etchant_with_its_waters": {"molecules": "3 H₂O", "highest_filled_eV": -11.383}}, "mechanism": "hydrolysis, in which the metal's uptake of water isn't counted as a step of its own", "lowest_path_found": [{"point": "the reactants' complex", "molecules": "Ta₂H₁₀O₁₀", "free_energy_at_25_C_kJ_per_mol": {"ωB97M-V": -67.9, "PBE0-D3(BJ)": -51.7, "r²SCAN-D4": -71.1, "LC-ωPBE-D3(BJ)": -67.6, "ωB97M-V in C-PCM": -106.4}, "energy_without_thermal_terms_by_ωB97M-V_kJ_per_mol": -132.5, "centre": "Ta6", "centre's_charge": 1.98, "centre's_neighbours": [{"atoms": "Ta6–O5", "group": "O(Ta), which leaves", "length_ang": 1.887, "bond_order": 1.04, "charge": -0.81, "hydrogen_bonds_accepted": 0}, {"atoms": "Ta6–O7", "group": "OH", "length_ang": 1.928, "bond_order": 0.92, "charge": -0.8, "hydrogen_bonds_accepted": 0, "angle_from_the_leaving_atom": 99}, {"atoms": "Ta6–O8", "group": "OH", "length_ang": 1.941, "bond_order": 0.89, "charge": -0.81, "hydrogen_bonds_accepted": 0, "angle_from_the_leaving_atom": 157}, {"atoms": "Ta6–O9", "group": "OH₂", "length_ang": 2.232, "bond_order": 0.34, "charge": -0.72, "hydrogen_bonds_accepted": 0, "angle_from_the_leaving_atom": 81}, {"atoms": "Ta6–O10", "group": "OH", "length_ang": 1.93, "bond_order": 0.91, "charge": -0.8, "hydrogen_bonds_accepted": 0, "angle_from_the_leaving_atom": 99}, {"atoms": "Ta6–O12", "group": "OH₂", "length_ang": 2.255, "bond_order": 0.32, "charge": -0.71, "hydrogen_bonds_accepted": 0, "angle_from_the_leaving_atom": 82}]}, {"point": "saddle 1", "what": "Between the two ends of its descents, Ta6–O5 breaks.", "unstable_mode_per_cm": "74i", "that_mode_mostly_changes": ["O5–Ta6"], "free_energy_at_25_C_kJ_per_mol": {"ωB97M-V": -18.0, "PBE0-D3(BJ)": -4.4, "r²SCAN-D4": -23.6, "LC-ωPBE-D3(BJ)": -16.4, "ωB97M-V in C-PCM": -47.5}, "energy_without_thermal_terms_by_ωB97M-V_kJ_per_mol": -75.0, "note": "By ωB97M-V, with the thermal terms, it lies under a neighbouring minimum, and so is no barrier from that side.", "centre": "Ta6", "centre's_charge": 2.01, "centre's_neighbours": [{"atoms": "Ta6–O5", "group": "OH(Ta), which leaves", "length_ang": 3.066, "bond_order": 0.06, "charge": -0.81, "hydrogen_bonds_accepted": 0}, {"atoms": "Ta6–O7", "group": "OH", "length_ang": 1.931, "bond_order": 0.88, "charge": -0.83, "hydrogen_bonds_accepted": 0, "angle_from_the_leaving_atom": 72}, {"atoms": "Ta6–O8", "group": "O", "length_ang": 1.775, "bond_order": 1.58, "charge": -0.8, "hydrogen_bonds_accepted": 1, "angle_from_the_leaving_atom": 74}, {"atoms": "Ta6–O10", "group": "OH", "length_ang": 1.907, "bond_order": 0.96, "charge": -0.83, "hydrogen_bonds_accepted": 0, "angle_from_the_leaving_atom": 73}, {"atoms": "Ta6–O12", "group": "OH", "length_ang": 1.921, "bond_order": 0.94, "charge": -0.8, "hydrogen_bonds_accepted": 0, "angle_from_the_leaving_atom": 177}]}, {"point": "the products' complex", "molecules": "2 TaH₅O₅", "free_energy_at_25_C_kJ_per_mol": {"ωB97M-V": -14.0, "PBE0-D3(BJ)": -8.4, "r²SCAN-D4": -20.4, "LC-ωPBE-D3(BJ)": -13.6, "ωB97M-V in C-PCM": -34.4}, "energy_without_thermal_terms_by_ωB97M-V_kJ_per_mol": -77.8, "centre": "Ta6", "centre's_charge": 1.99, "centre's_neighbours": [{"atoms": "Ta6–O5", "group": "O(Ta), which leaves", "length_ang": 4.05, "bond_order": 0, "charge": -0.79, "hydrogen_bonds_accepted": 1}, {"atoms": "Ta6–O7", "group": "OH", "length_ang": 1.966, "bond_order": 0.81, "charge": -0.86, "hydrogen_bonds_accepted": 0}, {"atoms": "Ta6–O8", "group": "O", "length_ang": 1.786, "bond_order": 1.53, "charge": -0.81, "hydrogen_bonds_accepted": 1}, {"atoms": "Ta6–O9", "group": "OH₂", "length_ang": 2.274, "bond_order": 0.3, "charge": -0.72, "hydrogen_bonds_accepted": 0}, {"atoms": "Ta6–O10", "group": "OH", "length_ang": 1.925, "bond_order": 0.91, "charge": -0.85, "hydrogen_bonds_accepted": 0}, {"atoms": "Ta6–O12", "group": "OH", "length_ang": 1.939, "bond_order": 0.89, "charge": -0.82, "hydrogen_bonds_accepted": 0}]}], "barrier": {"at_25_C_kJ_per_mol": {"ωB97M-V": 53.8, "PBE0-D3(BJ)": 47.4, "r²SCAN-D4": 50.7, "LC-ωPBE-D3(BJ)": 54.0, "ωB97M-V in C-PCM": 72.0}, "range_over_the_methods_kJ_per_mol": 24.6, "that_range_as_percent_of_ωB97M-V's_barrier": 46, "by_ωB97M-V_it_runs": "from the reactants' complex to the products' complex", "its_parts_by_ωB97M-V_kJ_per_mol": {"energy_in_a_vacuum": 64.0, "the_continuum": -9.4, "zero_point_energy": 0.8, "thermal_enthalpy": -0.5, "minus_T_times_entropy": -1.1}, "the_same_rise_by_the_structures'_B3LYP-D4_kJ_per_mol": 42.3}, "rates": [{"celsius": 25, "barrier_by_ωB97M-V_kJ_per_mol": 53.8, "log10_of_the_rate_per_second_in_pure_water": {"ωB97M-V": 3.4, "PBE0-D3(BJ)": 4.5, "r²SCAN-D4": 3.9, "LC-ωPBE-D3(BJ)": 3.3, "ωB97M-V in C-PCM": 0.2}}, {"celsius": 80, "barrier_by_ωB97M-V_kJ_per_mol": 54.0, "log10_of_the_rate_per_second_in_pure_water": {"ωB97M-V": 4.9, "PBE0-D3(BJ)": 5.9, "r²SCAN-D4": 5.3, "LC-ωPBE-D3(BJ)": 4.8, "ωB97M-V in C-PCM": 2.2}}, {"celsius": 160, "barrier_by_ωB97M-V_kJ_per_mol": 54.6, "log10_of_the_rate_per_second_in_pure_water": {"ωB97M-V": 6.4, "PBE0-D3(BJ)": 7.2, "r²SCAN-D4": 6.8, "LC-ωPBE-D3(BJ)": 6.4, "ωB97M-V in C-PCM": 4.2}}], "net_reaction": {"about": "That bond's reaction with the neutral reagent, between separate molecules in the continuum with no explicit water, each at 1 mol/L but for water, which is pure. Against eight measured equilibria, ωB97M-V's net reactions are 28 kJ/mol (109%) too favourable for the four in which HF replaces a borate's OH, and 6 (47%) off on average for the rest.", "smiles": "O + [O]=[Ta]([OH])([OH])[O][Ta](=[O])([OH])[OH] >> [O]=[Ta]([OH])([OH])[OH] + [O]=[Ta]([OH])([OH])[OH]", "free_energy_at_25_C_kJ_per_mol": {"ωB97M-V": 5.1, "PBE0-D3(BJ)": 6.6, "r²SCAN-D4": 5.2, "LC-ωPBE-D3(BJ)": 6.6, "CCSD(T)": 13.6, "ωB97M-V in C-PCM": 5.5}, "energy_without_thermal_terms_by_ωB97M-V_kJ_per_mol": 28.0}, "starts_in_the_search": 10046, "doubts": ["Some of these results are doubtful; see the notes after them."], "series": ["MO(OH)₂–OMO(OH)₂, in which what changes is the element M", "TaO(OH)₂–OTaO(OH)₂ with each etchant"], "structures_ang": {"the separate cluster": ["O -0.142 1.440 -2.378", "Ta -0.532 1.682 -0.681", "O -2.404 2.093 -0.513", "O 0.510 3.146 0.005", "O -0.118 0.062 0.274", "Ta 0.558 -1.716 0.570", "O 1.246 -2.305 -0.937", "O -0.866 -2.887 1.118", "O 1.922 -1.690 1.924", "H -3.028 2.115 -1.255", "H 1.171 3.635 -0.509", "H -1.169 -3.655 0.610", "H 2.852 -1.922 1.772"], "the reactants' complex": ["O 0.833 0.711 -3.153", "Ta -0.218 1.312 -1.585", "O -2.003 0.934 -0.685", "O -1.103 2.670 -2.691", "O 0.209 -0.476 -0.749", "Ta 0.551 -1.380 0.872", "O -0.292 -3.065 0.464", "O 0.604 -1.655 2.792", "O -1.449 -0.518 1.361", "O 2.387 -1.876 0.542", "O 0.784 2.327 -0.503", "O 1.292 0.657 1.494", "H -2.665 1.640 -0.699", "H -1.824 2.495 -3.314", "H 0.363 -1.117 3.559", "H -1.597 -0.111 2.228", "H 2.834 -1.724 -0.305", "H 1.459 -0.020 -3.046", "H -1.788 0.114 0.641", "H 1.057 0.991 2.374", "H 1.145 1.399 0.834", "H -0.579 -3.307 -0.429"], "saddle 1": ["O -0.419 -0.956 1.624", "Ta 0.842 -1.491 0.165", "O 2.264 -1.717 1.459", "O -0.883 -1.046 -1.219", "O 1.264 0.344 -0.383", "Ta -0.764 2.584 0.133", "O 0.842 3.395 -0.567", "O -1.533 1.491 -1.036", "O -0.006 -3.265 0.159", "O -0.499 1.695 1.799", "O 1.903 -2.114 -1.374", "O -1.967 4.036 0.500", "H 2.108 -1.667 2.414", "H -1.196 -0.092 -1.186", "H -1.666 -1.611 -1.122", "H -0.123 -3.814 -0.630", "H -0.478 0.694 1.822", "H -1.319 -1.301 1.708", "H 1.891 -3.026 -1.697", "H 1.307 3.080 -1.358", "H -2.841 4.126 0.087", "H 1.274 0.656 -1.299"], "the products' complex": ["O 1.785 2.890 2.096", "Ta 0.325 1.888 1.262", "O -1.244 1.592 -0.258", "O -1.018 3.113 1.963", "O 0.190 0.394 2.203", "Ta -0.594 -2.173 -0.831", "O 0.294 -3.439 -2.046", "O -1.224 -0.659 -1.538", "O 1.430 -1.168 -1.079", "O -0.196 -2.044 1.048", "O 1.416 1.346 -0.303", "O -2.182 -3.274 -0.661", "H -2.157 1.755 0.028", "H -1.358 3.873 1.467", "H -1.239 0.724 -0.789", "H 2.186 -1.617 -0.668", "H -0.033 -1.172 1.492", "H 2.677 2.513 2.152", "H 1.466 1.916 -1.086", "H 1.459 -0.211 -0.772", "H -3.029 -3.085 -1.091", "H 1.044 -3.159 -2.592"]}, "notes_on_the_results": {"doubts": ["The highest point of the climb is the products' complex, and no saddle, so the barrier is only a rough one."]}, "run_times": ["search by a learned potential (OrbMol-v2) plus a model of solvation, 6 runs (9 to 22 atoms): 87 to 955 s each on 16 vCPUs (AMD EPYC, Intel Xeon).", "convergence of saddles, with the descents to their ends, by B3LYP-D4 in C-PCM water, in PySCF, 2 runs (22 atoms): 616 to 1,081 s each on 8 vCPUs (AMD EPYC).", "relaxation of the lowest candidates by B3LYP-D4 in C-PCM water, in PySCF, 3 runs (13 to 22 atoms): 449 to 696 s each on 8 vCPUs (AMD EPYC).", "vibrations by B3LYP-D4 in C-PCM water, in PySCF, 4 runs (13 to 22 atoms): 232 to 998 s each on 16 vCPUs (AMD EPYC, Intel Xeon).", "def2-TZVPD single points in PySCF, in four functionals in SMD water, and in ωB97M-V also in C-PCM and a vacuum, 8 runs (3 to 22 atoms): 18 to 1,436 s each on 4 vCPUs (AMD EPYC).", "relaxation of the lowest candidates by B3LYP-D4 in C-PCM water, in PySCF, 3 runs (3 to 9 atoms): 17 to 83 s each on 4 vCPUs (AMD EPYC).", "vibrations by B3LYP-D4 in C-PCM water, in PySCF, 3 runs (3 to 9 atoms): 7 to 147 s each on 4 vCPUs (AMD EPYC, Intel Xeon).", "search by a learned potential (OrbMol-v2) plus a model of solvation, 2 runs (3 to 8 atoms): 10 to 170 s each on 4 vCPUs (AMD EPYC)."]}